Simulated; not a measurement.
{"formula": "Sc4Mg3Ru", "space_group": "P4/mmm", "property": "plasma frequency and Fermi velocity", "method": {"name": "r²SCAN", "program": "The DFT code and BoltzTraP2 26.3.1", "known_error": "In our tests on 28 metals, its plasma frequencies missed the measured ones by 13% in the median and were mostly too high, most of all in the magnets Fe and FeSn, at 1.7 and 2.6 times the measured."}, "notes": ["BoltzTraP2 interpolated the bands from 304 irreducible k-points. The sums over the Fermi surface are at 300 K, without spin–orbit coupling. The plasma frequency is Drude's, unscreened. All electrons are taken to have one mean free path λ, which isn't calculated. Correlations that make electrons heavier are left out."], "structure": {"cell": {"a": 3.257, "c": 16.423}, "sites": [["Sc", "2g", 0, 0, 0.1354], ["Sc", "2g", 0, 0, 0.4081], ["Mg", "1c", 0.5, 0.5, 0], ["Mg", "2h", 0.5, 0.5, 0.2679], ["Ru", "1d", 0.5, 0.5, 0.5]], "relaxed_in": "r²SCAN", "starting_structure": "a calculated one from the Alexandria database"}, "values": {"plasma_frequency_eV": 3.19, "rms_fermi_velocity_1e5_m_per_s": 3.95, "resistivity_times_mean_free_path_1e-16_ohm_m2": 20.9, "lowest_plasma_frequency_eV": 2.32, "highest_plasma_frequency_eV": 3.55, "resistivity_times_mean_free_path_along_best_axis_1e-16_ohm_m2": 17.9, "resistivity_times_mean_free_path_along_worst_axis_1e-16_ohm_m2": 31.3}, "ground_state": {"method": "r²SCAN", "program": "dft", "energy_above_hull_meV_per_atom": 8, "magnetic_order": "none"}, "notes_on_the_results": {"notes": ["The plasma frequency is 3.55 eV in the ab plane and 2.32 along c, with a root mean square of 3.19. On their own k-mesh, these sums have 0.54 states per eV and atom at the Fermi level.", "The resistivity times λ is 17.9 × 10⁻¹⁶ Ω m² in the ab plane and 31.3 along c, with a harmonic mean of 20.9."]}, "run_times": {"this_property": ["r²SCAN single point with band energies, 2 runs (8 atoms, 288 k-points): 15 s (bands at 56 k-points) and 15 s (bands at 128 k-points) on 4 vCPUs (AMD EPYC).", "r²SCAN single point with band energies, 3 runs (8 atoms, 288 k-points): from 12 s (bands at 320 k-points) to 13 s (bands at 304 k-points) on 16 vCPUs (AMD EPYC), summing to 38 s.", "BoltzTraP2, band interpolation and Boltzmann transport, 3 runs (8 atoms, 7 bands): from 3 s (128 irreducible k-points) to 4 s (304 irreducible k-points) on 4 vCPUs (AMD EPYC), summing to 11 s.", "Together these used 13 vCPU-minutes."]}}